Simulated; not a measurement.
{"material": "monolayer WSSe (Se side down) on Ti₃C₂Cl₂", "family": "contacts to monolayer semiconductors", "design": {"channel": "Se-down-WSSe", "contact": "Ti3C2Cl2", "face": null}, "system": "monolayer WSSe (Se side down) on Ti₃C₂Cl₂", "channel": "WSSe (Se side down)", "contact": "Ti₃C₂Cl₂", "contact_structure": "chlorine-ended MXene", "contact_face": "(0001)", "method": "One unstrained sheet on a slab of the contact, relaxed in r²SCAN+rVV10 by our DFT code, with 0.1 eV of Gaussian smearing, from a structure that the learned potential PET-MAD had chosen and relaxed. The free sheet's HSE06 band edges, with spin–orbit shifts from r²SCAN in VASP, are placed by the electrostatic potential at the sheet's innermost atoms. The values are the cells' weighted mean.", "check_against_measurements": {"summary": "Against published spectra of 18 monolayers on clean conductors (such as those of Bruix et al.), hole barriers were 0.20 eV off (root mean square, and 0.64 at worst), and the change from one channel to another 0.13 eV off, while three monolayer transistors' electron barriers (Xing et al. and Liu et al.) were 0.16 to 0.63 eV under the calculated ones. The change from one contact to another is much less sure: in those spectra it was 0.23 eV off, no better than predicting no change (0.20), and in devices, mostly of thicker flakes that were calculated as one sheet, it was 0.34 eV off against 0.42, a gain that rests on one laboratory's series, with only 5 of 14 large calculated changes measured at half their size or more. One more measured contact gave no result, as its relaxation didn't settle. A later comparison, with one spectrum each of MoSSe, WSSe, PtTe₂, phosphorene, arsenene and PbI₂ (such as that of Sakano et al.), was worse: their hole barriers were 0.38 eV off (0.73 for phosphorene), and a change of channel 0.41 eV, against 0.73 for predicting none. Beyond those, only the dichalcogenides of Mo and W, PtSe₂, InSe and GaSe were compared. The other properties, the metallic compounds and most of the other contacts weren't.", "properties": {"electron barrier": {"bar": "missed, with an error of 0.23 eV in a change of contact in spectra, against 0.20 for predicting no change, though it met the bar in devices and, over all the spectra, for a change of channel", "least_change_taken_as_resolved": "0.45 eV"}, "hole barrier": {"bar": "missed, with an error of 0.23 eV in a change of contact in spectra, against 0.20 for predicting no change, though it met the bar in devices and, over all the spectra, for a change of channel", "least_change_taken_as_resolved": "0.45 eV"}}, "failed": {"a barrier's change between two contacts, against spectra": "an error in a change of 0.23 eV, against a bar of 0.40 and 0.20 for predicting no change, though it beat that against devices"}}, "limits": "This is an ideal, clean and static contact to an undoped sheet, unlike a metal that is evaporated straight onto one. The free sheet's edges are moved rigidly, which leaves out the contact's screening of the gap and the mixing of their states. Barriers read from transistors can be far lower. Only pure Fe, Co and Ni have spin, and no charge density wave is looked for, though a contact's free top layer can relax into one. The sheet can shift one thin slab's work function by up to about 0.3 eV.", "notes": ["its edges are moved with the potential at its middle, so once carriers enter a band that lies on one side, the barriers can be off by about 0.3 eV"], "definitions": "The electron barrier is the sheet's conduction edge less the Fermi level, and the hole barrier the Fermi level less its valence edge. The spacing is between the two facing planes of atoms. The work of separation parts the two without letting either relax.", "free_sheet": {"structure": "Janus 2H", "lattice_A": [3.233, 3.233], "ionisation_energy_eV": 5.216, "electron_affinity_eV": 3.286}, "values": {"electron_barrier_eV": 1.326, "hole_barrier_eV": 0.604, "work_function_of_slab_underside_eV": 4.536, "vacuum_level_change_on_adding_sheet_eV": 0.8, "rigid_work_of_separation_J_per_m2": 0.289, "spacing_between_outer_planes_A": 3.373}, "cells": [{"contact_thickness": "1 layer", "contact_strains": [0.0189, 0.0189], "area_A2": 9.05, "weight": 0.528, "values": {"electron_barrier_eV": 1.459, "hole_barrier_eV": 0.471, "work_function_of_slab_underside_eV": 4.665, "vacuum_level_change_on_adding_sheet_eV": 0.805, "rigid_work_of_separation_J_per_m2": 0.296, "spacing_between_outer_planes_A": 3.296}, "largest_force_eV_per_A": 0.002, "structure_from_learned_potential": {"cell_A": [[3.233, 0.0, 0.0], [-1.616, 2.8, 0.0], [0.0, 0.0, 28.517]], "symbols": ["W", "S", "Se", "Cl", "Ti", "C", "Ti", "C", "Ti", "Cl"], "positions_A": [[0.002, 1.85, 19.986], [0.002, 3.717, 21.517], [0.004, 3.717, 18.29], [-0.002, -0.002, 14.936], [-0.0, 1.866, 13.246], [1.616, 0.932, 12.231], [-0.001, 0.001, 10.968], [0.0, 1.867, 9.705], [1.616, 0.933, 8.682], [0.0, 0.0, 7.0]]}, "structure_after_dft": {"cell_A": [[3.233, 0.0, 0.0], [-1.616, 2.8, 0.0], [0.0, 0.0, 28.517]], "symbols": ["W", "S", "Se", "Cl", "Ti", "C", "Ti", "C", "Ti", "Cl"], "positions_A": [[0.004, 1.854, 19.931], [0.004, 3.721, 21.461], [0.004, 3.721, 18.233], [0.0, -0.0, 14.937], [0.0, 1.866, 13.255], [1.617, 0.933, 12.25], [0.0, -0.0, 10.991], [0.0, 1.867, 9.73], [1.616, 0.933, 8.725], [0.0, 0.0, 7.043]]}}, {"contact_thickness": "1 layer", "contact_strains": [-0.0211, -0.0211], "area_A2": 108.62, "weight": 0.473, "values": {"electron_barrier_eV": 1.177, "hole_barrier_eV": 0.753, "work_function_of_slab_underside_eV": 4.391, "vacuum_level_change_on_adding_sheet_eV": 0.794, "rigid_work_of_separation_J_per_m2": 0.282, "spacing_between_outer_planes_A": 3.458}, "largest_force_eV_per_A": 0.005, "structure_from_learned_potential": {"cell_A": [[0.0, 11.199, 0.0], [-9.699, -5.6, 0.0], [0.0, 0.0, 28.871]], "symbols": ["W", "S", "Se", "W", "S", "Se", "W", "S", "Se", "W", "S", "Se", "W", "S", "Se", "W", "S", "Se", "W", "S", "Se", "W", "S", "Se", "W", "S", "Se", "W", "S", "Se", "W", "S", "Se", "W", "S", "Se", "Cl", "Cl", "Cl", "Cl", "Cl", "Cl", "Cl", "Cl", "Cl", "Cl", "Cl", "Cl", "Cl", "Ti", "Ti", "Ti", "Ti", "Ti", "Ti", "Ti", "Ti", "Ti", "Ti", "Ti", "Ti", "Ti", "C", "C", "C", "C", "C", "C", "C", "C", "C", "C", "C", "C", "C", "Ti", "Ti", "Ti", "Ti", "Ti", "Ti", "Ti", "Ti", "Ti", "Ti", "Ti", "Ti", "Ti", "C", "C", "C", "C", "C", "C", "C", "C", "C", "C", "C", "C", "C", "Ti", "Ti", "Ti", "Ti", "Ti", "Ti", "Ti", "Ti", "Ti", "Ti", "Ti", "Ti", "Ti", "Cl", "Cl", "Cl", "Cl", "Cl", "Cl", "Cl", "Cl", "Cl", "Cl", "Cl", "Cl", "Cl"], "positions_A": [[-9.788, 4.387, 20.342], [-9.789, 6.254, 21.871], [-9.79, 6.256, 18.646], [-6.557, 4.386, 20.339], [-6.557, 6.252, 21.87], [-6.554, 6.253, 18.641], [-8.173, 7.187, 20.338], [-8.174, 9.053, 21.867], [-8.173, 9.051, 18.638], [-9.79, 9.985, 20.335], [-9.788, 11.85, 21.868], [-9.786, 11.853, 18.639], [-4.939, 7.183, 20.34], [-4.942, 9.05, 21.87], [-4.934, 9.047, 18.643], [-6.557, 9.983, 20.336], [-6.559, 11.85, 21.868], [-6.554, 11.848, 18.64], [-8.172, 12.785, 20.336], [-8.172, 14.65, 21.869], [-8.17, 14.655, 18.642], [-1.705, 7.184, 20.339], [-1.706, 9.05, 21.871], [-1.701, 9.053, 18.647], [-3.323, 9.982, 20.343], [-3.326, 11.851, 21.871], [-3.324, 11.848, 18.649], [-4.943, 12.784, 20.34], [-4.942, 14.651, 21.87], [-4.942, 14.65, 18.642], [-1.709, 12.786, 20.342], [-1.707, 14.653, 21.869], [-1.711, 14.652, 18.641], [-3.326, 15.584, 20.339], [-3.323, 17.45, 21.87], [-3.32, 17.45, 18.642], [-0.002, -0.007, 15.138], [-0.742, 3.011, 15.145], [-2.981, 0.863, 15.133], [-5.224, -1.285, 15.142], [-7.462, -3.448, 15.148], [-1.496, 6.03, 15.148], [-3.727, 3.878, 15.147], [-5.966, 1.727, 15.146], [-8.207, -0.43, 15.15], [-2.245, 9.047, 15.136], [-4.481, 6.896, 15.148], [-6.716, 4.736, 15.149], [-8.959, 2.582, 15.146], [-8.456, 4.307, 13.421], [-9.201, -3.876, 13.421], [-1.741, -0.43, 13.416], [-3.982, 8.617, 13.42], [-6.218, 6.462, 13.424], [-0.249, 4.74, 13.423], [-2.486, 2.587, 13.42], [-4.726, 0.434, 13.419], [-6.965, -1.721, 13.422], [-0.996, 7.754, 13.421], [-3.234, 5.602, 13.423], [-5.471, 3.448, 13.423], [-7.71, 1.294, 13.423], [-0.498, 9.474, 12.36], [-1.243, 1.292, 12.36], [-3.484, -0.862, 12.359], [-5.723, -3.016, 12.362], [-7.958, 6.029, 12.362], [-1.99, 4.309, 12.362], [-4.228, 2.155, 12.361], [-6.468, 0.0, 12.362], [-8.705, -2.154, 12.363], [-2.738, 7.322, 12.362], [-4.975, 5.169, 12.363], [-7.212, 3.014, 12.363], [-9.451, 0.86, 12.363], [0.0, 0.001, 11.072], [-0.746, 3.017, 11.072], [-2.985, 0.864, 11.072], [-5.225, -1.291, 11.072], [-7.462, -3.445, 11.073], [-1.493, 6.032, 11.073], [-3.731, 3.879, 11.073], [-5.97, 1.725, 11.073], [-8.208, -0.429, 11.073], [-2.24, 9.046, 11.072], [-4.478, 6.893, 11.073], [-6.715, 4.739, 11.073], [-8.953, 2.585, 11.073], [-8.456, 4.308, 9.784], [-9.202, -3.877, 9.784], [-1.741, -0.431, 9.784], [-3.979, 8.615, 9.784], [-6.217, 6.461, 9.784], [-0.249, 4.738, 9.784], [-2.487, 2.584, 9.784], [-4.725, 0.431, 9.784], [-6.963, -1.723, 9.784], [-0.995, 7.753, 9.784], [-3.233, 5.6, 9.784], [-5.471, 3.446, 9.784], [-7.709, 1.292, 9.784], [-0.497, 9.476, 8.718], [-1.244, 1.292, 8.718], [-3.482, -0.862, 8.718], [-5.72, -3.015, 8.718], [-7.958, 6.03, 8.718], [-1.99, 4.308, 8.718], [-4.228, 2.154, 8.718], [-6.466, 0.0, 8.718], [-8.704, -2.154, 8.718], [-2.736, 7.323, 8.718], [-4.974, 5.169, 8.718], [-7.212, 3.015, 8.718], [-9.45, 0.862, 8.718], [0.0, 0.0, 7.0], [-0.746, 3.015, 7.0], [-2.984, 0.862, 7.0], [-5.222, -1.292, 7.0], [-7.461, -3.446, 7.0], [-1.492, 6.03, 7.0], [-3.73, 3.877, 7.0], [-5.969, 1.723, 7.0], [-8.207, -0.431, 7.0], [-2.238, 9.046, 7.0], [-4.476, 6.892, 7.0], [-6.715, 4.738, 7.0], [-8.953, 2.584, 7.0]]}, "structure_after_dft": {"cell_A": [[0.0, 11.199, 0.0], [-9.699, -5.6, 0.0], [0.0, 0.0, 28.871]], "symbols": ["W", "S", "Se", "W", "S", "Se", "W", "S", "Se", "W", "S", "Se", "W", "S", "Se", "W", "S", "Se", "W", "S", "Se", "W", "S", "Se", "W", "S", "Se", "W", "S", "Se", "W", "S", "Se", "W", "S", "Se", "Cl", "Cl", "Cl", "Cl", "Cl", "Cl", "Cl", "Cl", "Cl", "Cl", "Cl", "Cl", "Cl", "Ti", "Ti", "Ti", "Ti", "Ti", "Ti", "Ti", "Ti", "Ti", "Ti", "Ti", "Ti", "Ti", "C", "C", "C", "C", "C", "C", "C", "C", "C", "C", "C", "C", "C", "Ti", "Ti", "Ti", "Ti", "Ti", "Ti", "Ti", "Ti", "Ti", "Ti", "Ti", "Ti", "Ti", "C", "C", "C", "C", "C", "C", "C", "C", "C", "C", "C", "C", "C", "Ti", "Ti", "Ti", "Ti", "Ti", "Ti", "Ti", "Ti", "Ti", "Ti", "Ti", "Ti", "Ti", "Cl", "Cl", "Cl", "Cl", "Cl", "Cl", "Cl", "Cl", "Cl", "Cl", "Cl", "Cl", "Cl"], "positions_A": [[-9.786, 4.389, 20.287], [-9.786, 6.256, 21.816], [-9.79, 6.258, 18.59], [-6.555, 4.388, 20.283], [-6.555, 6.254, 21.813], [-6.554, 6.254, 18.582], [-8.17, 7.188, 20.283], [-8.172, 9.054, 21.811], [-8.172, 9.053, 18.581], [-9.788, 9.987, 20.28], [-9.786, 11.852, 21.811], [-9.787, 11.854, 18.581], [-4.937, 7.184, 20.283], [-4.94, 9.05, 21.814], [-4.934, 9.048, 18.587], [-6.555, 9.984, 20.281], [-6.558, 11.851, 21.812], [-6.555, 11.85, 18.583], [-8.171, 12.786, 20.28], [-8.169, 14.652, 21.813], [-8.17, 14.658, 18.584], [-1.703, 7.185, 20.283], [-1.703, 9.051, 21.816], [-1.701, 9.055, 18.592], [-3.321, 9.984, 20.289], [-3.324, 11.853, 21.817], [-3.325, 11.849, 18.594], [-4.942, 12.785, 20.285], [-4.94, 14.653, 21.813], [-4.942, 14.651, 18.583], [-1.707, 12.788, 20.288], [-1.706, 14.656, 21.813], [-1.711, 14.652, 18.585], [-3.324, 15.585, 20.283], [-3.32, 17.451, 21.813], [-3.32, 17.45, 18.583], [-0.0, -0.008, 15.119], [-0.741, 3.012, 15.126], [-2.979, 0.864, 15.115], [-5.224, -1.285, 15.124], [-7.461, -3.449, 15.132], [-1.496, 6.031, 15.131], [-3.725, 3.879, 15.131], [-5.964, 1.727, 15.129], [-8.206, -0.43, 15.133], [-2.245, 9.047, 15.117], [-4.481, 6.896, 15.132], [-6.714, 4.735, 15.134], [-8.957, 2.581, 15.128], [-8.455, 4.305, 13.408], [-9.201, -3.878, 13.408], [-1.741, -0.431, 13.403], [-3.981, 8.616, 13.407], [-6.218, 6.461, 13.411], [-0.248, 4.738, 13.411], [-2.485, 2.586, 13.407], [-4.725, 0.432, 13.406], [-6.964, -1.723, 13.41], [-0.996, 7.753, 13.408], [-3.233, 5.601, 13.411], [-5.47, 3.446, 13.41], [-7.709, 1.292, 13.41], [-0.496, 9.475, 12.364], [-1.242, 1.293, 12.364], [-3.483, -0.861, 12.363], [-5.722, -3.016, 12.367], [-7.958, 6.029, 12.366], [-1.989, 4.309, 12.367], [-4.227, 2.155, 12.365], [-6.467, -0.0, 12.366], [-8.704, -2.154, 12.367], [-2.737, 7.323, 12.366], [-4.974, 5.169, 12.368], [-7.211, 3.014, 12.367], [-9.45, 0.861, 12.367], [0.001, -0.0, 11.09], [-0.746, 3.016, 11.09], [-2.984, 0.862, 11.089], [-5.224, -1.292, 11.09], [-7.461, -3.446, 11.091], [-1.492, 6.03, 11.091], [-3.73, 3.878, 11.091], [-5.969, 1.723, 11.091], [-8.207, -0.431, 11.091], [-2.239, 9.045, 11.089], [-4.477, 6.892, 11.091], [-6.714, 4.738, 11.091], [-8.952, 2.584, 11.09], [-8.456, 4.308, 9.814], [-9.202, -3.877, 9.814], [-1.741, -0.431, 9.814], [-3.979, 8.615, 9.814], [-6.217, 6.461, 9.814], [-0.249, 4.738, 9.814], [-2.487, 2.584, 9.814], [-4.725, 0.431, 9.814], [-6.963, -1.723, 9.814], [-0.995, 7.753, 9.814], [-3.233, 5.6, 9.814], [-5.471, 3.446, 9.814], [-7.709, 1.292, 9.814], [-0.497, 9.476, 8.772], [-1.244, 1.292, 8.772], [-3.482, -0.862, 8.772], [-5.72, -3.015, 8.772], [-7.958, 6.03, 8.772], [-1.99, 4.308, 8.772], [-4.228, 2.154, 8.772], [-6.466, 0.0, 8.772], [-8.704, -2.154, 8.772], [-2.736, 7.323, 8.772], [-4.974, 5.169, 8.772], [-7.212, 3.015, 8.772], [-9.45, 0.862, 8.772], [0.0, 0.0, 7.053], [-0.746, 3.015, 7.053], [-2.984, 0.862, 7.053], [-5.222, -1.292, 7.053], [-7.461, -3.446, 7.053], [-1.492, 6.03, 7.053], [-3.73, 3.877, 7.053], [-5.969, 1.723, 7.053], [-8.207, -0.431, 7.053], [-2.238, 9.046, 7.053], [-4.476, 6.892, 7.053], [-6.715, 4.738, 7.053], [-8.953, 2.584, 7.053]]}}], "notes_on_the_results": {"notes": ["the sheet is polar, so its ionisation energy and affinity are those of the side that faces the contact; on the free sheet's far side the vacuum level differs from that side's by +0.71 eV, in r²SCAN"]}, "run_times": ["starting structure from the learned potential PET-MAD, 2 runs (10 to 127 atoms): 16 to 38 s each on 16 vCPUs (AMD EPYC).", "r²SCAN+rVV10 relaxation in our DFT code (10 atoms): 51 s on 16 vCPUs (Intel Xeon).", "r²SCAN+rVV10 single point in our DFT code (10 atoms): 18 s on 16 vCPUs (AMD EPYC).", "r²SCAN+rVV10 single points on the whole and its two parts in our DFT code (10 atoms): 15 s on 16 vCPUs (AMD EPYC).", "r²SCAN+rVV10 relaxation in our DFT code (127 atoms): 326 s on 60 vCPUs (AMD EPYC).", "r²SCAN+rVV10 single point in our DFT code (127 atoms): 171 s on 60 vCPUs (AMD EPYC).", "r²SCAN+rVV10 single points on the whole and its two parts in our DFT code (127 atoms): 110 s on 60 vCPUs (AMD EPYC)."]}